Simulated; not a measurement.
{"formula": "InVO4", "space_group": "Cmcm", "property": "an insulator's optical gap, which is its quasiparticle gap less the exciton's binding", "method": {"name": "G₀W₀ with the Bethe–Salpeter equation, starting from the crystal as relaxed in r²SCAN", "program": "dft", "as_run": ["Optical gap by G₀W₀ and the Bethe–Salpeter equation, in the DFT code, from r²SCAN's states on its structure from r²SCAN. Spin–orbit coupling, phonons and the ions' screening are left out."], "by_quantity": ["optical gap: G₀W₀ and the Bethe–Salpeter equation, for the lowest exciton, which may be dark or indirect"], "in_general": "The lowest singlet exciton's binding energy is taken off G₀W₀'s gap from r²SCAN. Spin–orbit coupling, phonons and the ions' screening are left out. The result missed 45 measured optical gaps above 3 eV by 0.4 eV on average, against HSE06's 0.8. It averaged 0.3 eV too low above 5 eV. Those tests extrapolated the basis, where this calculation takes the DFT code's correction for it, and their errors needn't hold where compact d or f levels form a band edge. The DFT code calculates the quasiparticle levels and solves the equation. Our own scripts extrapolate both in k-points, apply the DFT code's correction for the incomplete basis, subtract the binding from the gap, and use the Wannier–Mott formula for an exciton that is too wide.", "caveats": ["No parameter was fitted to measurement, but r²SCAN is G₀W₀'s usual start here because it came nearest to measured gaps in tests, which may have included this crystal."]}, "notes": ["Optical gap by G₀W₀ and the Bethe–Salpeter equation, in the DFT code, from r²SCAN's states on its structure from r²SCAN. Spin–orbit coupling, phonons and the ions' screening are left out."], "caution": "Some of these results are doubtful; see the notes after them.", "values": {"optical_gap_by_G₀W₀_and_the_Bethe–Salpeter_equation_in_eV": 3.91, "energy_of_the_lowest_direct_exciton_by_G₀W₀_and_the_Bethe–Salpeter_equation_in_eV": 3.91, "excess_of_the_least_direct_gap_over_the_band_gap_by_G₀W₀_before_the_exciton_in_eV": 0, "binding_energy_of_the_exciton_that_the_optical_gap_counts_in_eV": 1.28, "band_gap_by_G₀W₀_before_the_exciton_in_eV": 5.19, "is_found_to_have_a_dark_or_weak_lowest_exciton_with_no_bright_line_within_0.4_eV_(counted_as_no_if_its_brightness_isn't_calculated)": false}, "structure": {"cell": {"a": 5.745, "b": 8.523, "c": 6.645}, "sites": [["In", "4a", 0, 0, 0], ["V", "4c", 0, 0.3599, 0.25], ["O", "8f", 0, 0.248, 0.0458], ["O", "8g", 0.2431, 0.9752, 0.25]], "relaxed_in": "r²SCAN", "starting_structure": "a measured one from the Crystallography Open Database"}, "notes_on_the_results": {"notes": ["Band gap by G₀W₀: 5.19 eV, direct, at the zone-boundary point k = (0, 1, 0). Other k-points, in another valley or along a flat band, lie so near an edge in energy that whether the gap is direct is too close to tell. Taken at face value, the valence band is 0.03 eV lower at Γ than at the zone-boundary point k = (0, 1, 0), and the conduction band is 0.01 eV higher at a point near k = (0.25, 1, 0) than at the zone-boundary point k = (0, 1, 0). Here k is in the reciprocal axes of the conventional cell.", "On r²SCAN's bands, all moved by one shift, the equation binds the lowest singlet exciton by 1.38 eV below the least direct gap, with an electronic permittivity of 3.61 in the random-phase approximation, after numerical corrections to the 1.31 and 1.30 eV that meshes of 64 and 180 k-points give. On G₀W₀'s own levels, by a run on a coarse mesh, that becomes 1.28 eV.", "The lowest singlet is dark. It sets the optical gap all the same, since it can still absorb a little, by itself or with a phonon. Where the first bright line lies isn't settled.", "Optical gap: 3.91 eV, with a numerical error of about 0.26 eV. That error's share from the basis isn't measured for this crystal, but is taken as 40% of G₀W₀'s correction for it, and at least 0.25 eV.", "The compact d levels of V converge very slowly with the basis in GW, so where they form a band edge, the gap rests on the DFT code's correction for that basis, and may be off by a few tenths of an eV. But its accuracy isn't established for V, where the error may be larger. Spin–orbit coupling changes r²SCAN's gap by under 0.02 eV, which isn't included."], "on_the_method": {"caveats": ["The compact d levels of V converge very slowly with the basis in GW, so where they form a band edge, the gap rests on the DFT code's correction for that basis, and may be off by a few tenths of an eV. But its accuracy isn't established for V, where the error may be larger."], "uncertainty_of_the_calculation": {"optical gap": "0.26 eV"}}}, "run_times": {"this_calculation": ["G₀W₀@r²SCAN quasiparticle energies with their ground state (12 atoms, 32 k-points, 419 bands, 100 eV screening cutoff): 38 s on 4 vCPUs (Intel Xeon).", "G₀W₀@r²SCAN quasiparticle energies with their ground state (12 atoms, 64 k-points, 419 bands, 100 eV screening cutoff): 19 s on 16 vCPUs (AMD EPYC).", "G₀W₀@r²SCAN quasiparticle energies without the basis correction, with their ground state (12 atoms, 64 k-points, 419 bands, 100 eV screening cutoff): 3.8 min on 4 vCPUs (Intel Xeon).", "G₀W₀@r²SCAN quasiparticle energies with the basis correction, with their ground state (12 atoms, 64 k-points, 290 bands, 100 eV screening cutoff): 3.6 min on 4 vCPUs (Intel Xeon).", "r²SCAN single point with band energies, 4 runs (12 atoms): from 7 s (60 k-points, bands at 12 k-points) to 19 s (240 k-points, bands at 53 k-points) on 4 vCPUs (Intel Xeon), summing to 50 s.", "r²SCAN DFPT permittivity and Born charges with their ground state (12 atoms, 72 k-points): 58 s on 16 vCPUs (Intel Xeon).", "BSE@r²SCAN singlet and triplet excitons with their ground state and RPA screening, 5 runs (12 atoms): from 47 s (48 k-points, 13 valence and 9 conduction bands, 131 empty bands in the screening, 50 eV screening cutoff) to 2.9 min (180 k-points, 13 valence and 9 conduction bands, 131 empty bands in the screening, 50 eV screening cutoff) on 16 vCPUs, summing to 7.8 min.", "BSE@G₀W₀@r²SCAN singlet exciton with its quasiparticle energies and ground state (12 atoms, 64 k-points, 13 valence and 9 conduction bands, 369 empty bands in the screening, 100 eV screening cutoff): 11 min on 16 vCPUs (AMD EPYC).", "r²SCAN+SOC single point with band energies (12 atoms, 60 k-points, with a search for the band edges over many further k-points): 13 s on 16 vCPUs (Intel Xeon).", "Together these used 6.0 vCPU-hours."]}}